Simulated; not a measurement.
{"formula": "NiRuPt14", "space_group": "Amm2", "property": "Bader charges", "method": {"name": "r²SCAN, with Bader's analysis of the density", "program": "our DFT code", "known_error": "In our tests on over 100 crystals, our DFT code's and VASP's mean charges of an element differed by 0.01 e in the median, and by about 0.3 e at most, in perchlorates, where our DFT code's match a calculation with all the electrons."}, "notes": ["Sites are numbered by element in the order of the structure's list, and are given only where an element's atoms differ by 0.05 e or more.", "A Bader charge is not an oxidation state: in a salt it's usually smaller, and in an alloy it also counts how the atoms share the space.", "Our own script averages the atoms' charges, and gives any maximum of the density on a bond between two like atoms of a non-metal or metalloid to those atoms.", "Electrons between the atoms, as in an electride, count as an atom's unless the density has a maximum there.", "The values leave out spin–orbit coupling.", "The remaining notes are on the crystal's structure and ground state.", "The magnetic orders were compared without spin–orbit coupling, which is strong on Ru, and can change which is lowest.", "r²SCAN can give a metal moments that are too large, or that the real one lacks, and can choose the wrong order."], "values": {"mean_charges_e": {"Ni": 0.54, "Ru": 0.52, "Pt": -0.08}, "charges_of_unlike_sites_e": {"Pt1": -0.06, "Pt2": -0.03, "Pt3": -0.04, "Pt4": -0.03, "Pt5": -0.18, "Pt6": -0.03, "Pt7": -0.1}, "mean_basin_volumes_Å3": {"Ni": 10.1, "Ru": 13.4, "Pt": 15.5}}, "structure": {"cell": {"a": 9.172, "b": 5.507, "c": 9.546}, "sites": [["Ni", "2a", 0, 0, 0], ["Ru", "2a", 0, 0, 0.4873], ["Pt", "2b", 0.5, 0, 0.1437], ["Pt", "2b", 0.5, 0, 0.6431], ["Pt", "4c", 0.2465, 0, 0.3185], ["Pt", "4c", 0.2467, 0, 0.8182], ["Pt", "4d", 0, 0.2516, 0.2427], ["Pt", "4e", 0.5, 0.2496, 0.8938], ["Pt", "8f", 0.2398, 0.249, 0.0659]], "relaxed_in": "r²SCAN", "starting_structure": "a calculated one from the Alexandria database"}, "ground_state": {"method": "r²SCAN", "program": "our DFT code", "energy_above_hull_meV_per_atom": 48, "magnetic_order": "antiferromagnetic"}, "run_times": {"this_property": ["Our DFT code, r²SCAN single point with Bader charges (32 atoms, 480 k-points, spin-polarised): 39 min on 16 vCPUs (Intel Xeon)."]}}